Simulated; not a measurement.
{"formula": "SrYBi", "space_group": "I4/mmm", "property": "electric field gradients and quadrupole couplings", "method": {"name": "r²SCAN+rVV10", "program": "dft", "known_error": "In our tests on 74 crystals, none a known magnet or with a U, 83 quadrupole couplings lay typically 10% from the measured ones, but small ones can be far off, and in four salts with nearly degenerate d orbitals Fe's Mössbauer splittings were mostly 1.6 to 3 times too large."}, "notes": ["The gradients are for atoms at rest. Vzz is the tensor's principal value of largest size. A coupling is the size of eQVzz/h, for the isotope's tabulated quadrupole moment Q (Stone, IAEA, INDC(NDS)-0833, 2021, and for Bi arXiv:2503.19488). The gradients are calculated with harder PAW data than usual, which can change the gradients at elements other than Bi by about a tenth.", "Spin–orbit coupling is left out, which can move the gradients at and beside Bi. In our tests it moved some heavy elements' by next to nothing, and Bi's in Bi₂Se₃ by over half.", "The gradients are those of the magnetic state, whose order, uneven filling of the orbitals or slight distortion can give a site a gradient or an asymmetry that the structure's symmetry forbids. Where it makes a site's atoms differ, the largest is given. An NQR line leaves out the hyperfine field of that order, which would split it.", "The remaining notes are on the crystal's structure and ground state.", "r²SCAN+rVV10 can give a metal moments that are too large, or that the real one lacks, and can choose the wrong order."], "caution": "Some of these results are doubtful; see the notes after them.", "structure": {"cell": {"a": 4.862, "c": 17.541}, "sites": [["Sr", "4e", 0, 0, 0.1735], ["Y", "4c", 0, 0.5, 0], ["Bi", "4e", 0, 0, 0.3707]], "relaxed_in": "r²SCAN+rVV10", "starting_structure": "a guess, made by putting other elements into a structure that a learned potential had relaxed, and scaling its cell"}, "values": {"sites": {"Sr": {"Vzz_1e21_V_per_m2": -2.85, "asymmetry": 0.0, "isotope": "87Sr", "quadrupole_coupling_size_MHz": 21.0, "highest_NQR_line_MHz": 3.5}, "Y": {"Vzz_1e21_V_per_m2": -6.23, "asymmetry": 0.46}, "Bi": {"Vzz_1e21_V_per_m2": -0.86, "asymmetry": 0.0, "Vzz_axis": "along c (towards a neighbouring Sr)", "isotope": "209Bi", "quadrupole_coupling_size_MHz": 8.78, "highest_NQR_line_MHz": 1.46}}}, "ground_state": {"method": "r²SCAN+rVV10", "program": "dft", "energy_above_hull_meV_per_atom": 24, "magnetic_order": "ferromagnetic", "kind_of_order_is_decided_in_this_method": false}, "notes_on_the_results": {"notes": ["By Löwdin's projections, Bi's p orbital along the axis of Vzz holds 1.33 electrons, and the two across it 1.32 each on average. These counts move charge from anions to cations, so they compare only between sites with like neighbours, and to about 0.03 electron. In our tests an imbalance of under 0.2 electron followed the gradient poorly.", "At Sr and Y, a coarser mesh of k-points may change the gradient by up to a quarter, or by 0.04 × 10²¹ V/m² where it is small.", "The remaining notes are on the crystal's structure and ground state.", "The magnetic order is undecided, since the lowest states are too close to rank with confidence."]}, "run_times": {"this_property": ["r²SCAN+rVV10 single point with electric field gradients, 2 runs (6 atoms, spin-polarised, 800 eV cutoff): 64 s (1,125 k-points) and 2.0 min (1,944 k-points) on 16 vCPUs (AMD EPYC).", "r²SCAN+rVV10 single point (6 atoms, 392 k-points, spin-polarised): 53 s on 4 vCPUs (AMD EPYC).", "Together these used 52 vCPU-minutes."]}}